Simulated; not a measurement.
{"formula": "Ta2VO6", "space_group": "P4_2/mnm", "property": "core-level binding energy in X-ray photoemission", "of": {"line": "O 1s"}, "method": {"name": "r²SCAN+U (U = 1 eV on V) without the valence electrons' spin–orbit coupling, with a core electron taken out of one atom in a supercell of 72 atoms, and the valence electrons relaxed (ΔSCF)", "program": "dft", "known_error": "We have set no line with a U against a measurement. Without one, r²SCAN's own energies in crystals with a gap were usually too high, by up to 1.3 eV for a 1s line and 3.8 for others."}, "notes": ["The spins were started in the crystal's antiferromagnetic order.", "Counted from the valence band's top, an energy tells as much of that top as of the atom's charge, and a spectrum that is counted from the Fermi level would lie higher.", "The sites of O are numbered as the structure lists them, and a value without a site is the mean over its atoms.", "The energies are the calculation's own, with no measured line to set their scale. In the supercell, the DFT code's search for a lower state of the electrons was off. Satellites, vibrations and surfaces are left out.", "The remaining notes are on the crystal's structure and ground state.", "In our tests on oxides, the gap in r²SCAN with a U missed measured ones by 0.5 eV on average, and was about as often too wide as too narrow.", "r²SCAN+U can choose the wrong magnetic order, or give one to a crystal that really has none."], "caution": "The crystal's structure or ground state is in some doubt; see the notes after the results.", "values": {"binding_energy_from_the_valence_band_top_eV": 530.67, "binding_energy_from_the_valence_band_top_by_site_eV": {"O1": 530.64, "O2": 530.68}, "counted_from": "the valence band's top"}, "structure": {"cell": {"a": 4.778, "c": 9.149}, "sites": [["Ta", "4e", 0, 0, 0.3306], ["V", "2a", 0, 0, 0], ["O", "4f", 0.313, 0.313, 0], ["O", "8j", 0.2951, 0.2951, 0.3233]], "relaxed_in": "r²SCAN+U (U = 1 eV on V)", "starting_structure": "a measured one from the Crystallography Open Database"}, "ground_state": {"method": "r²SCAN+U", "program": "dft", "energy_above_hull_meV_per_atom": 0, "magnetic_order": "antiferromagnetic"}, "notes_on_the_results": {"notes": ["The same calculation in plain r²SCAN gives a mean of 530.96 eV.", "The hole leaves the supercell charged. The DFT code adds 0.30 eV for its periodic images, with the electrons' permittivity of 7.0 to 8.1 that it gives in PBEsol+U.", "The remaining notes are on the crystal's structure and ground state.", "Its volume ends 5% larger than in the measured structure from which it began, which is beyond the usual error.", "The lowest calculated mixture of competing phases rests on the fitted energy of V, with which that metal's compounds are usually off by 0.1 eV for each of its atoms, and seldom by over 0.3. Alloys and other metal-rich compounds of V are left out in r²SCAN+U, and one of them might lower the mixture."]}, "run_times": {"this_property": ["r²SCAN+U single point (36 atoms, 32 k-points, spin-polarised): 20 s on 16 vCPUs (AMD EPYC).", "PBEsol+U DFPT permittivity and Born charges with their ground state (36 atoms, 72 k-points, further k-points of its own for the field's response, spin-polarised): 2.4 min on 16 vCPUs (AMD EPYC).", "pydefect, image-charge correction: 2 s on 4 vCPUs (AMD EPYC).", "r²SCAN+U ΔSCF core-level binding energy from a ground state and a core-hole run, 2 runs (72 atoms, 16 k-points, spin-polarised): 4.1 to 4.8 min each on 16 vCPUs (AMD EPYC).", "r²SCAN single point (36 atoms, 32 k-points, spin-polarised): 15 s on 16 vCPUs (AMD EPYC).", "r²SCAN ΔSCF core-level binding energy from a ground state and a core-hole run, 2 runs (72 atoms, 16 k-points, spin-polarised): 3.7 to 5.0 min each on 16 vCPUs (AMD EPYC).", "Together these used 5.5 vCPU-hours."]}}